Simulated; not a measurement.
{"formula": "Mg2Pd3In2", "space_group": "R-3m", "property": "optical response and colour of a metal", "method": {"name": "r²SCAN", "program": "dft", "known_error": "In our tests on 21 metals, its reflectance near 633 nm missed the measured one by 4 percentage points in the median, but by 19 to 28 in copper, TiN and AuAl₂, and in an earlier test by 38 in VN."}, "notes": ["The spectrum is that of independent particles, without local fields or spin–orbit coupling. The free electrons' damping isn't calculated, but taken as 0.1 eV. The transitions between bands are smeared by 0.1 eV, and their lifetimes, which would smooth peaks and dips, are left out.", "A reflectance is a flat surface's at normal incidence, and the colour is that of its mirror reflection in daylight. They and ε are means over polarisations. The film is free-standing and has that mean ε, and the sunlight is AM1.5G. The sphere is far smaller than the wavelength, and a value for a range is a mean over photon energy. The dip is the lowest clear local minimum from 390 to 750 nm, and its place is only rough.", "The lowest plasmon is taken as the first energy at which ε₁ rises through zero with an ε₂ under 2, or under 5 if that zero is sharp. The strongest peak of energy loss can lie far higher. Over 8 eV ε₁ often grazes zero, so the plasmon can be many eV wide, and another zero could have counted. Its energy hasn't been tested against measurement."], "values": {"unscreened_plasma_energy_of_free_electrons_eV": 5.82, "least_unscreened_plasma_energy_over_polarisations_eV": 4.06, "polarisation_of_plasmon_and_onset": "across c", "lowest_plasmon_eV": 11.62, "interband_onset_eV": null, "reflectance_percent": {"450 nm": 47, "550 nm": 69, "633 nm": 77, "650 nm": 78}, "permittivity_at_633_nm": {"ε1": -13, "ε2": 9.9}, "dip_in_reflectance": {"wavelength_nm": 390, "reflectance_percent": 34}, "interband_ε2": {"0.5 eV": 74, "0.75 eV": 54, "1 eV": 27, "1.25 eV": 24, "1.5 eV": 19, "2 eV": 8.9, "3 eV": 5.7, "5 eV": 4.8}, "plasmonic_quality_−ε1/ε2_at_633_nm": 1.3, "colour_CIELAB": {"L*": 86, "a*": 0, "b*": 20, "C*": 20}, "sunlight_absorbed_by_an_opaque_piece_percent": 28, "daylight_through_a_10_nm_film_percent": 43, "width_of_hyperbolic_range_eV": 0.0, "absorption_of_a_small_sphere_in_water_um2_per_um3": {"400 to 700 nm": 33, "700 to 1350 nm": 2.9}, "mean_interband_ε2_from_800_to_2500_nm": 39}, "structure": {"cell": {"a": 4.556, "c": 21.613}, "sites": [["Mg", "6c", 0, 0, 0.1295], ["Pd", "3a", 0, 0, 0], ["Pd", "6c", 0, 0, 0.2559], ["In", "6c", 0, 0, 0.3858]], "relaxed_in": "r²SCAN", "starting_structure": "a calculated one from the Alexandria database"}, "ground_state": {"method": "r²SCAN", "program": "dft", "energy_above_hull_meV_per_atom": 49, "magnetic_order": "none"}, "notes_on_the_results": {"notes": ["The free electrons' plasma energy is 5.82 eV (6.5 across c and 4.1 along c). The plasmon is given for light polarised across c, where the crystal conducts best. That polarisation's ε₁ first rises through zero at 3.08 eV, but with an ε₂ of 6.0 that is too damped to count as a plasmon. The lowest zero that is sharp, or has little loss, is the plasmon at 11.62 eV.", "Up to 8 eV, the mean ε₂ of the transitions between bands has a local peak of 8.7 at 3.6 eV. For light polarised across c, the ε₂ of the transitions between bands is already over 1 at 0.3 eV, the lowest energy that is looked at, so no onset is given. A clear window, in which it stays under 1 just above the plasmon, is looked for only where the plasmon lies under 5 eV.", "At 633 nm, by axis, ε is −12 + 5.6i across c and −15 + 19i along c. Depending on the polarisation, it reflects 81% across c and 71% along c, a contrast of 10 points.", "Between 0.5 and 5 eV, a small sphere of it in water absorbs with its most prominent peak at 2.88 eV, where its cross-section for each volume is 49 μm² per μm³ and ε is −3.2 + 6.3i for the polarisation that absorbs most. By 5 eV that cross-section has risen further, to 101. The sphere's plasmon needs ε₁ near −3.5 and a small ε₂.", "From 6.28 eV to 6.67 eV, ε₁ is negative for one polarisation and positive for another, and that is the widest of several such stretches. But to count as hyperbolic it has to be larger in size than ε₂ in both, and no such range is 0.05 eV wide. Within that stretch it comes nearest at 6.52 eV, where ε is −0.19 + 2.8i across c and 0.24 + 3.5i along c."]}, "run_times": {"this_property": ["r²SCAN single point with independent-particle optics (7 atoms, 500 k-points, 54 empty bands): 45 min on 4 vCPUs (AMD EPYC)."]}}